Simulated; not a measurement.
{"formula": "KSbF5", "space_group": "Cm", "property": "band gap", "method": {"name": "HSE06, without phonons or spin–orbit coupling, but for the values that name the coupling", "program": "dft"}, "notes": ["HSE06's band edges were sought on its k-mesh, at points where the ground state's bands lie at or near their edges, and where its own levels pointed to a narrower gap. So a place that symmetry doesn't fix is usually taken from those bands, and is only rough.", "The change that spin–orbit coupling makes to the gap is from HSE06 made self-consistent with it.", "Coordinates of k are in the reciprocal axes of the conventional cell."], "caution": "The crystal's structure or ground state is in some doubt; see the notes after the results.", "structure": {"cell": {"a": 7.554, "b": 7.292, "c": 9.174, "beta": 104.34}, "sites": [["K", "2a", 0, 0, 0], ["K", "2a", -0.0528, 0, 0.5523], ["Sb", "2a", 0.4546, 0, 0.7417], ["Sb", "2a", 0.4865, 0, 0.2815], ["F", "2a", 0.2461, 0, 0.3098], ["F", "2a", 0.2297, 0, 0.8063], ["F", "2a", 0.619, 0, 0.9381], ["F", "2a", 0.7316, 0, 0.2662], ["F", "4b", 0.0568, 0.3182, 0.4351], ["F", "4b", 0.4162, 0.1849, 0.1348], ["F", "4b", 0.4176, 0.2761, 0.7667]], "relaxed_in": "r²SCAN", "starting_structure": "a calculated one from the Alexandria database"}, "values": {"band_gap_eV": 4.71, "gap_type": "indirect", "valence_top_at": "near k = (0, 0.8, 0.5)", "conduction_bottom_at": "zone-boundary point k = (0, 0, 0.5)", "least_direct_gap_eV": 5.05, "least_direct_gap_at": "zone-boundary point k = (0, 0, 0.5)", "band_gap_with_spin_orbit_eV": 4.71, "least_direct_gap_with_spin_orbit_eV": 5.05}, "ground_state": {"method": "r²SCAN", "program": "dft", "energy_above_hull_meV_per_atom": 39, "band_gap_eV": 3.81, "band_gap_with_spin_orbit_eV": 3.82, "magnetic_order": "none"}, "notes_on_the_results": {"notes": ["The remaining notes are on the crystal's structure and ground state.", "The crystal's relaxation moved far from the starting structure."], "on_the_method": {"known_error": "In our tests on ten ionic halides to which it gave 4 to 6 eV, HSE06 was 1.1 to 2.6 eV narrower than the measured band gap."}}, "run_times": {"this_property": ["HSE06 single point with band energies, 2 runs (14 atoms): 16 s (30 k-points, bands at 4 k-points) and 28 s (18 k-points, bands at 2 k-points) on 16 vCPUs.", "HSE06+SOC single point with band energies (14 atoms, 18 k-points, bands at 2 k-points): 5.2 min on 16 vCPUs (Intel Xeon).", "Together these used 94 vCPU-minutes."]}}